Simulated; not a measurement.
{"formula": "Rb2TlAs", "space_group": "P2_1/m", "property": "effective masses", "method": {"name": "r²SCAN+rVV10 without spin–orbit coupling or phonons, as the bare bands' conductivity masses, averaged over each edge's carriers at 300 K", "program": "The DFT code and BoltzTraP2 26.3.1", "known_error": "In our tests against HSE06 with spin–orbit coupling, r²SCAN's mean masses were 8% off for the electrons of 12 semiconductors and 13% off for the holes of nine, which were mostly too light."}, "notes": ["A carrier's mass is the harmonic mean over directions.", "The distance to the next band is the least at one k-point, among the states within 0.1 eV of the edge.", "Coordinates of k are in the reciprocal axes of the conventional cell.", "The remaining notes are on the crystal's structure and ground state.", "Without spin–orbit coupling, a narrow gap in r²SCAN+rVV10 of a compound of Sb, Te, Hg or Tl can be too wide as well as too narrow."], "structure": {"cell": {"a": 7.217, "b": 4.426, "c": 10.203, "beta": 108.54}, "sites": [["Rb", "2e", 0.2031, 0.25, 0.4183], ["Rb", "2e", 0.7427, 0.25, 0.9331], ["Tl", "2e", 0.6478, 0.25, 0.2761], ["As", "2e", 0.1522, 0.25, 0.7831]], "relaxed_in": "r²SCAN+rVV10", "starting_structure": "a calculated one from the Alexandria database"}, "values": {"electron_mass_mₑ": 0.49, "electron_masses_by_direction_mₑ": {"at 14° from a": 0.35, "along b": 0.47, "at 14° from the normal to the ab plane": 0.87}, "electron_density_of_states_mass_mₑ": 0.75, "effective_density_of_conduction_states_at_300_K_per_cm3": 1.6e+19, "conduction_bottom_at": "near k = (0.32, 0, −0.08)", "distance_to_the_next_conduction_band_eV": 0.32, "hole_mass_mₑ": 1.6, "hole_masses_by_direction_mₑ": {"at 19° from a": 0.87, "along b": 1.7, "at 19° from the normal to the ab plane": 5.5}, "hole_density_of_states_mass_mₑ": 3.8, "effective_density_of_valence_states_at_300_K_per_cm3": 1.9e+20, "valence_top_at": "near k = (0.32, 0, −0.08)", "distance_to_the_next_valence_band_eV": 0.02}, "ground_state": {"method": "r²SCAN+rVV10", "program": "dft", "energy_above_hull_meV_per_atom": 0, "magnetic_order": "none"}, "run_times": {"this_property": ["r²SCAN+rVV10 single point with band energies, 6 runs (8 atoms, 80 k-points): from 8 s (bands at 263 k-points) to 19 s (bands at 56 k-points) on 16 vCPUs, summing to 70 s.", "r²SCAN+rVV10 single point with band energies (8 atoms, 80 k-points, bands at 2 k-points): 11 s on 4 vCPUs (Intel Xeon).", "BoltzTraP2, band interpolation and Boltzmann transport (8 atoms, 5 bands, 805 irreducible k-points): 22 s on 4 vCPUs (Intel Xeon).", "Together these used 21 vCPU-minutes."]}}